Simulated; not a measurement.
{"formula": "SrTeSe2", "space_group": "Pm", "property": "relaxed structure and formation energy", "method": {"name": "r²SCAN+rVV10", "program": "dft", "known_error": "On compounds with a large volume per atom in our tests, it missed measured formation enthalpies by 0.06 eV per atom and volumes by 1.7% on average. Its competing phases and elements may have used any of our builds. Put on one zero, their energies agreed within 0.13 meV per atom in nine of ten, but about one magnetic run in fifty ended in another state."}, "notes": ["The values with spin–orbit coupling rest on a further run, with no atom moved. All the others leave it out.", "The hull is built from a list of measured and predicted phases of these elements, in the same method. Most of those were relaxed by a learned potential and then loosely by DFT, which in a few left the potential's cell as it was.", "A label such as Sr1 counts that element's sites, in the structure's order.", "The formation energy is relative to fcc Sr (ferromagnetic in r²SCAN+rVV10, unlike the real metal; the moments lower that metal by about 8 meV per Sr atom), trigonal Te and trigonal Se.", "Our list of phases has no other structure of this formula, so none was compared.", "Without spin–orbit coupling, a narrow gap in r²SCAN+rVV10 of a compound of Sb, Te, Hg or Tl can be too wide as well as too narrow.", "With spin–orbit coupling a gap in r²SCAN+rVV10 is usually too narrow, so it needn't be nearer the real one than the gap without."], "caution": "Some of these results are doubtful; see the notes after them.", "values": {"formation_energy_eV_per_atom": -1.162, "energy_above_hull_meV_per_atom": 56, "cohesive_energy_eV_per_atom": 3.62, "band_gap_eV": 0.59, "gap_is_direct": false, "least_direct_gap_eV": 0.81, "density_g_per_cm3": 5.1, "volume_Å3_per_atom": 30.36, "magnetic_order": "none", "formation_energy_with_spin_orbit_eV_per_atom": -1.16, "band_gap_with_spin_orbit_eV": 0.47, "least_direct_gap_with_spin_orbit_eV": 0.71, "dimensions_of_bonding": 3, "is_polar": true, "nearest_neighbours_Å": {"Te–Se": 2.61, "Sr–Se": 3.1}, "neighbours": {"Sr1": "6 Se (2 at 3.12, 2 at 3.14 and 2 at 3.15 Å) and 1 Te at 3.49 Å [1 more Te at 3.94 Å]", "Sr2": "6 Se (2 at 3.10, 2 at 3.14 and 2 at 3.17 Å) and 1 Te at 3.38 Å [4 more Te at 4.19 to 4.22 Å]", "Te1": "4 Se (2 at 2.61 and 2 at 3.31 Å, the nearest two 96° apart) and 1 Sr at 3.49 Å", "Te2": "4 Se (2 at 2.79 and 2 at 2.88 Å) and 1 Sr at 3.38 Å", "Se1": "2 Te at 2.61 and 2.88 Å and 2 Sr at 3.14 and 3.15 Å", "Se2": "2 Te at 2.79 and 3.31 Å and 4 Sr at 3.10 to 3.17 Å"}, "lowest_mixture_of_other_formulas": [{"formula": "SrTeSe3", "space_group": "P2_12_12_1", "share_of_atoms": 0.625, "formation_energy_eV_per_atom": -0.992, "structure_is_by_analogy": true}, {"formula": "SrSe", "space_group": "Fm-3m", "share_of_atoms": 0.25, "formation_energy_eV_per_atom": -2.388, "structure_is_from": "the Materials Project"}, {"formula": "Te", "share_of_atoms": 0.125}], "energy_above_that_mixture_meV_per_atom": 56}, "structure": {"cell": {"a": 4.434, "b": 7.746, "c": 7.077, "beta": 92.34}, "sites": [["Sr", "1a", 0, 0, 0], ["Sr", "1b", 0.0126, 0.5, 0.3013], ["Te", "1a", 0.2559, 0, 0.4734], ["Te", "1b", 0.3258, 0.5, 0.8731], ["Se", "2c", -0.0094, 0.25, 0.6492], ["Se", "2c", 0.5133, 0.2546, 0.1405]], "relaxed_in": "r²SCAN+rVV10", "before_relaxation": {"source": "a calculated one from the Alexandria database", "space_group": "Pm", "cell": {"a": 4.532, "b": 7.765, "c": 7.158, "beta": 90.92}, "sites": [["Sr", "1a", 0, 0, 0], ["Sr", "1b", 0.0038, 0.5, 0.2973], ["Te", "1a", 0.2888, 0, 0.4539], ["Te", "1b", 0.3241, 0.5, 0.8644], ["Se", "2c", 0.0251, 0.2505, 0.6488], ["Se", "2c", 0.5095, 0.252, 0.1444]]}}, "notes_on_the_results": {"notes": ["DFT reaches this structure both by itself and after a learned potential has taken the relaxation's first steps. No distortion of lower symmetry was looked for, except any that an order of spins or orbitals brings, so the crystal may be unstable against one.", "With a gap as narrow as this crystal's, r²SCAN+rVV10 can put the wrong valley lowest, as it does in Ge.", "Through its 6 Se, each Sr shares edges with 4 Sr and 5 Te, and corners with 6 Sr (Sr–Se–Sr 177°) and 2 Te. Through its 4 Se, each Te shares edges with 5 Sr, and corners with 2 Sr and 4 Te (Te–Se–Te 122 to 142°).", "No moments survive from a start with parallel spins.", "The band gap is indirect, from a point near k = (0.34, 0, −0.19) to a point near k = (0.17, 0, 0.03). The least direct gap lies at a point near k = (0.22, 0, −0.01). Here k is in the reciprocal axes of the conventional cell."]}, "run_times": {"relaxation_and_ground_state": ["The learned potential PET-MAD, first guess at the structure, which DFT may not use (8 atoms): 14 s on 4 vCPUs (AMD EPYC).", "r²SCAN+rVV10 single point, 4 runs (8 atoms): from 28 s (45 k-points, spin-polarised) to 41 s (168 k-points) on 4 vCPUs (AMD EPYC), summing to 2.1 min.", "r²SCAN+rVV10 relaxation, 2 runs (8 atoms): 15 s (72 k-points, 7 steps) and 16 s (45 k-points, 8 steps) on 16 vCPUs (AMD EPYC).", "r²SCAN+rVV10 single point with band energies (8 atoms, 90 k-points, bands at 176 k-points): 18 s on 16 vCPUs (AMD EPYC).", "r²SCAN+rVV10 single point with band energies, 2 runs (8 atoms, 90 k-points): 28 s (bands at 20 k-points) and 36 s (bands at 30 k-points) on 4 vCPUs (AMD EPYC).", "r²SCAN+rVV10+SOC single point with band energies, 2 runs (8 atoms, 54 k-points): 20 s (bands at 16 k-points) and 26 s (with a search for the band edges over many further k-points) on 16 vCPUs (AMD EPYC).", "Together these used 39 vCPU-minutes."]}}